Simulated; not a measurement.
{"formula": "InGaSiF6", "space_group": "P3m1", "property": "piezoelectric response", "method": {"name": "r²SCAN, from the Berry phases and stresses of strained cells, the Born charges and the vibrations at Γ, at 0 K", "program": "dft", "known_error": "In our tests of r²SCAN on three crystals like wurtzite, d₃₃ was 2 to 20% from the measured one, and a soft crystal's coefficients, or those whose electrons' and atoms' parts largely cancel, can be much further off."}, "notes": ["The coefficients are the independent ones of one domain, in Voigt's notation, with x along a and y in the plane of a and b. e is for a held strain, and d for a free crystal. Both change sign in the inverted crystal.", "The remaining notes are on the crystal's structure and ground state.", "The gap of a halide in r²SCAN is typically 25 to 35% too narrow, by our tests."], "values": {"largest_longitudinal_e_C_per_m2": 0.67, "largest_longitudinal_d_pC_per_N": 29.6, "largest_shear_d_pC_per_N": 62.6, "size_of_hydrostatic_d_pC_per_N": 47.4, "largest_longitudinal_g_mV_m_per_N": 89.7, "largest_thickness_coupling_k2_percent": null, "largest_shear_thickness_coupling_k2_percent": 2.2, "largest_clamped_film_e31f_C_per_m2": 0.67, "largest_harvesting_figure_GPa": 2.3, "e_C_per_m2": {"e15": -0.13, "e22": -0.16, "e31": 1.02, "e33": 0.67}, "d_pC_per_N": {"d15": -22.0, "d22": -29.3, "d31": 14.5, "d33": 18.5}, "elastic_constants_GPa": {"C11": 31.5, "C12": 25.6, "C13": 10.7, "C33": 19.2, "C44": 8.0, "C14": 0.8}}, "structure": {"cell": {"a": 5.654, "c": 5.002}, "sites": [["In", "1a", 0, 0, 0], ["Ga", "1b", "1/3", "2/3", 0.4534], ["Si", "1c", "2/3", "1/3", 0.5932], ["F", "3d", 0.5236, 0.4764, 0.7876], ["F", "3d", 0.8091, 0.1909, 0.401]], "relaxed_in": "r²SCAN", "starting_structure": "a calculated one from the Alexandria database"}, "ground_state": {"method": "r²SCAN", "program": "dft", "energy_above_hull_meV_per_atom": 71, "magnetic_order": "none"}, "notes_on_the_results": {"notes": ["The longitudinal e is largest in size along c, at +0.67 C/m². Of that, −0.30 comes from the electrons with the atoms held, and +0.97 from the atoms' shifts, to which the vibration at 55 cm⁻¹ (56% In and 37% F, by kinetic energy) gives +0.85.", "The coupling k² of a plate's longitudinal thickness vibration is too unsure to count as a result, since a strain or a vibration is so soft that a small error in its stiffness would change it by more than a quarter. A shear thickness vibration's k² is up to 2.2%, with the normal along a. Its motion is along (x, y, z) = (0.00, 0.99, −0.14), with an e of 0.17 C/m² in size and a stiffness at zero field of 2.8 GPa.", "In a film that its substrate holds in the plane, the transverse coefficient e₃₁,f, which is the charge on its faces for a stretch in the plane, is up to 0.67 C/m² in size, with the film's normal along (x, y, z) = (0.00, −0.27, 0.96). With that normal, e₃₁,f is +0.67 C/m² for a stretch along (x, y, z) = (0.00, 0.96, 0.27), against +0.58 for one across that. Of the +0.67, +0.08 comes from the electrons with the atoms held, and +0.59 from the atoms' shifts, to which the vibration at 55 cm⁻¹ (56% In and 37% F, by kinetic energy) gives +0.38. The harvesting figure e₃₁,f²/ε is up to 2.3 GPa, with the normal along (x, y, z) = (0.00, −0.10, 1.00), where e₃₁,f is 0.66 C/m² in size.", "In size, the largest longitudinal d is 29.6 pC/N, along (x, y, z) = (0.00, 1.00, 0.08). The largest voltage coefficient g of a plate with electrodes on its faces, which is d over the free crystal's permittivity, both along its normal, is 89.7 mV m/N, along c. The largest shear coefficient of any cut is 62.6 pC/N in size, with the field along a, and the shear in a plane that contains the field. The hydrostatic coefficient, which is the polarisation that an equal pressure on all sides gives, is 47.4 pC/N in size. For a field along the polar axis, in whichever sense gives the larger result, the least of the three principal strain coefficients is 14.5 pC/N, so the crystal swells in every direction.", "Those oversensitive figures came out as follows: the longitudinal k² 12.3%."]}, "run_times": {"this_property": ["r²SCAN DFPT Γ-point phonons, permittivity and Born charges with their ground state (9 atoms, 80 k-points, further k-points of its own for the field's response): 14 s on 16 vCPUs (AMD EPYC).", "r²SCAN single point with Berry-phase polarisation, 5 runs (9 atoms, 5×5×5 k-mesh): 6 to 17 s each on 4 vCPUs, summing to 55 s.", "Together these used 7.4 vCPU-minutes."]}}